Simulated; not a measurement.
{"formula": "CsF", "space_group": "Fm-3m", "property": "Bader charges", "method": {"name": "r²SCAN, with Bader's analysis of the density", "program": "our DFT code", "known_error": "In our tests on over 100 crystals, our DFT code's and VASP's mean charges of an element differed by 0.01 e in the median, and by about 0.3 e at most, in perchlorates, where our DFT code's match a calculation with all the electrons."}, "notes": ["A Bader charge is not an oxidation state: in a salt it's usually smaller, and in an alloy it also counts how the atoms share the space.", "Our own script averages the atoms' charges, and gives any maximum of the density on a bond between two like atoms of a non-metal or metalloid to those atoms.", "The remaining notes are on the crystal's structure and ground state.", "The gap of a halide in r²SCAN is typically 25 to 35% too narrow, by our tests."], "structure": {"cell": {"a": 6.012}, "sites": [["Cs", "4a", 0, 0, 0], ["F", "4b", 0.5, 0.5, 0.5]], "relaxed_in": "r²SCAN", "starting_structure": "a measured one from the Crystallography Open Database"}, "values": {"mean_charges_e": {"Cs": 0.89, "F": -0.89}, "mean_basin_volumes_Å3": {"Cs": 36.1, "F": 18.1}}, "ground_state": {"method": "r²SCAN", "program": "our DFT code", "energy_above_hull_meV_per_atom": 0, "magnetic_order": "none"}, "run_times": {"this_property": ["Our DFT code, r²SCAN single point with Bader charges (2 atoms, 9×9×9 k-mesh): 2 s on 4 vCPUs (AMD EPYC)."]}}